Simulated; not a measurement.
{"material": "amorphous La₀.₈Zr₀.₂O₁.₆ on monolayer MoTe₂", "family": "amorphous insulators on monolayer channels", "design": {"channel": "MoTe2", "host": "La", "guest": "Zr", "share": 0.2, "nitrogen": 0}, "what": "one periodic stack of partly crystallised La₀.₈Zr₀.₂O₁.₆ and monolayer MoTe₂, with two interfaces", "formula": "La40Mo12Zr10H8O84Te24", "method": "A stack is periodic, with one perfect trigonal prismatic sheet of 12 formula units between the two faces of a film of the insulator. The film was melted and quenched alone by the learned potential PET-MAD, with every mass set to 25 u, and four hydrogens on each face, which extra anions balance (two H₂O in an oxide). Restraints kept it within 21 Å, the anions apart, and each hydrogen on an anion near its face. That potential, with D3's dispersion, laid the sheet on the film and set the stack's height. Then r²SCAN+rVV10 relaxed its atoms for up to about eight steps at Γ, and r²SCAN at one other k-point lined up the sheet and the film's middle by the potentials at their atoms. The insulator's edges are medians over 6 cells of the glass alone, which PET-MAD quenched and r²SCAN relaxed. They are from PBE0 with 1/ε∞ of exact exchange, in one snapshot of PET-MAD's zero-point and 300 K vibrations. The sheet is cut from the 2H crystal, as r²SCAN+rVV10 relaxes that. Its edges are the free sheet's in HSE06, each moved as spin–orbit coupling moves r²SCAN's. The code is our DFT code, but for the crystal, the spin–orbit shifts and the glass's ε∞, which are VASP's.", "check_against_measurements": {"summary": "This method failed its check, against 20 barriers for holes by photoemission on MoS₂ and WS₂ of one or more layers. A change of insulator was 1.31 eV off (root mean square), where 0.5 was allowed and predicting no change gives 1.28. The values were 1.0 eV off, and the worst, one each of TiO₂ and ZnO, 2.5 eV. Three changes of channel on silica were 0.95 eV off, against 0.57. Six conduction edges by internal photoemission were from 0.4 eV too low to 1.4 eV too high. These figures are from before hydrogen was tethered to the anions in the melt. The channel's gap, which the barrier for electrons subtracts, is unchecked, as are the density, the permittivity and the bonds.", "properties": {}}, "caveats": ["The barriers rest on the dipoles of the film's faces, which the potential and the assumed amount of hydrogen set, and the standard errors leave that out. The potential feels no long-range field, and nothing keeps a film unpolarised. So a stack's barriers are for the film's middle, between faces whose own can differ by 2 eV. An insulator that is grown on a sheet may meet it quite differently, and its screening of the sheet's gap isn't included.", "A stack has a gap if r²SCAN gives it over 0.3 eV at its one k-point. The others are averaged in, and the mean is unsound if they are the majority.", "By our own rule, a cell is partly crystallised if its cations' strongest Bragg peak is over half a perfect crystal's. Glassy ones have 0.15 to 0.4 of it, and some lie between.", "The hybrid's gaps of these glasses can miss those of real films by about 2 eV either way. Silica's is 9.9 eV against a measured 8.9 (Afanas'ev and Stesmans, 2000).", "The quick quench leaves defects in some films, such as molecules of water, or silicon with under four anions."], "this_stack": {"electron_barrier_ev": 2.932, "hole_barrier_ev": 1.17, "r2scan_gap_at_one_k_point_ev": 1.231}, "mean_of_all_stacks": {"electron_barrier_ev": 3.114, "hole_barrier_ev": 0.988, "percent_with_a_gap": 100.0}, "partly_crystallised": true, "strongest_bragg_peak_of_the_cations": 0.512, "closest_pair_across_without_hydrogen": {"atoms": "Te–O", "angstrom": 3.06}, "hydrogens_on_no_anion": 0, "oxygens_with_two_or_more_hydrogens": 0, "quench_ps": 15.0, "structure_from_learned_potential": {"lattice_angstrom": [[12.271, 0.0, 0.0], [-6.135, 10.627, 0.0], [0.0, 0.0, 25.721]], "sites_fractional": [["Mo", 0.1921, 0.6563, 0.0696], ["Te", 0.8607, 0.327, 0.9993], ["Te", 0.8595, 0.3269, 0.1391], ["Mo", 0.3618, 0.9957, 0.0691], ["Te", 0.0272, 0.6591, 0.9993], ["Te", 0.0279, 0.6598, 0.1384], ["Mo", 0.1928, 0.1596, 0.0677], ["Te", 0.8658, 0.8309, 0.0003], ["Te", 0.8612, 0.8263, 0.1385], ["Mo", 0.3566, 0.4909, 0.067], ["Te", 0.0263, 0.1605, 0.9986], ["Te", 0.0282, 0.1601, 0.1393], ["Mo", 0.5282, 0.8293, 0.0689], ["Te", 0.1895, 0.4893, 0.9984], ["Te", 0.1936, 0.4913, 0.1392], ["Mo", 0.5298, 0.3263, 0.067], ["Te", 0.1947, 0.9931, 0.9982], ["Te", 0.195, 0.9949, 0.1381], ["Mo", 0.6947, 0.6601, 0.0681], ["Te", 0.3606, 0.3253, 0.9971], ["Te", 0.3632, 0.3269, 0.135], ["Mo", 0.8623, 0.9954, 0.0692], ["Te", 0.5258, 0.6608, 0.9994], ["Te", 0.5228, 0.6579, 0.1357], ["Mo", 0.6932, 0.1605, 0.0686], ["Te", 0.3579, 0.8231, 0.0015], ["Te", 0.3605, 0.8271, 0.1389], ["Mo", 0.8601, 0.4936, 0.0691], ["Te", 0.5279, 0.1588, 0.9974], ["Te", 0.528, 0.1618, 0.1387], ["Mo", 0.0298, 0.8274, 0.0692], ["Te", 0.6961, 0.4941, 0.9982], ["Te", 0.6924, 0.4929, 0.1383], ["Mo", 0.0268, 0.3258, 0.0694], ["Te", 0.6946, 0.9936, 0.9987], ["Te", 0.6946, 0.9942, 0.1381], ["O", 0.2028, 0.591, 0.8702], ["O", 0.6042, 0.2828, 0.8263], ["O", 0.4492, 0.001, 0.6612], ["O", 0.968, 0.2915, 0.2777], ["O", 0.0017, 0.8515, 0.5794], ["La", 0.1125, 0.5606, 0.5784], ["O", 0.1642, 0.9223, 0.781], ["O", 0.1371, 0.3492, 0.5667], ["O", 0.3799, 0.2785, 0.7426], ["O", 0.4013, 0.2202, 0.2539], ["La", 0.0142, 0.4475, 0.7052], ["La", 0.673, 0.1388, 0.6548], ["La", 0.205, 0.8305, 0.3311], ["La", 0.8269, 0.6278, 0.6167], ["La", 0.7301, 0.415, 0.7544], ["Zr", 0.5843, 0.9124, 0.7692], ["O", 0.3475, 0.1206, 0.8352], ["La", 0.5487, 0.4999, 0.5144], ["O", 0.4023, 0.5617, 0.3141], ["Zr", 0.5103, 0.0977, 0.8407], ["O", 0.9342, 0.5575, 0.5609], ["O", 0.4222, 0.7491, 0.7975], ["La", 0.2353, 0.7836, 0.8258], ["O", 0.1869, 0.992, 0.6722], ["O", 0.6853, 0.837, 0.7987], ["O", 0.9504, 0.9981, 0.2709], ["Zr", 0.9535, 0.2018, 0.588], ["La", 0.4649, 0.1445, 0.4947], ["La", 0.7706, 0.366, 0.5279], ["O", 0.6739, 0.515, 0.6917], ["La", 0.1656, 0.0885, 0.2694], ["La", 0.8742, 0.977, 0.6949], ["Zr", 0.8316, 0.2408, 0.4217], ["O", 0.4194, 0.8947, 0.3224], ["O", 0.6528, 0.3723, 0.3012], ["O", 0.1696, 0.6866, 0.7486], ["O", 0.4624, 0.9415, 0.4708], ["O", 0.4924, 0.1611, 0.3894], ["O", 0.3889, 0.3447, 0.5622], ["La", 0.5223, 0.6774, 0.859], ["La", 0.8724, 0.7894, 0.8317], ["O", 0.4723, 0.554, 0.6504], ["La", 0.8655, 0.4041, 0.2855], ["La", 0.1891, 0.2753, 0.7217], ["O", 0.2064, 0.48, 0.6576], ["O", 0.9232, 0.5637, 0.6939], ["O", 0.4862, 0.8643, 0.5718], ["O", 0.0777, 0.8554, 0.2765], ["O", 0.1581, 0.21, 0.3439], ["La", 0.1564, 0.3499, 0.4733], ["La", 0.3145, 0.201, 0.3929], ["O", 0.9958, 0.684, 0.8391], ["O", 0.8857, 0.5953, 0.2502], ["La", 0.0655, 0.786, 0.7094], ["O", 0.5442, 0.808, 0.701], ["O", 0.0276, 0.9684, 0.8692], ["O", 0.6348, 0.6627, 0.2516], ["La", 0.1702, 0.0863, 0.5974], ["O", 0.8766, 0.7823, 0.7428], ["O", 0.0185, 0.3275, 0.4053], ["La", 0.326, 0.6628, 0.7094], ["O", 0.758, 0.2254, 0.3513], ["O", 0.6182, 0.1692, 0.5701], ["O", 0.7052, 0.8634, 0.5091], ["O", 0.0573, 0.5417, 0.3269], ["La", 0.361, 0.7229, 0.483], ["La", 0.8599, 0.7734, 0.2862], ["O", 0.6679, 0.1743, 0.4637], ["O", 0.6548, 0.0295, 0.2719], ["La", 0.74, 0.8056, 0.4155], ["O", 0.4479, 0.9836, 0.7787], ["La", 0.6792, 0.4568, 0.3897], ["O", 0.585, 0.5585, 0.8021], ["O", 0.4723, 0.4082, 0.3571], ["O", 0.991, 0.0691, 0.5483], ["O", 0.1738, 0.7729, 0.4217], ["La", 0.5281, 0.7802, 0.2995], ["La", 0.4406, 0.3493, 0.8296], ["O", 0.6013, 0.3644, 0.4763], ["O", 0.2487, 0.3369, 0.2489], ["O", 0.7734, 0.0478, 0.4127], ["O", 0.5118, 0.7493, 0.3969], ["O", 0.7597, 0.7915, 0.6504], ["O", 0.0291, 0.081, 0.7654], ["O", 0.7259, 0.6883, 0.5557], ["O", 0.7779, 0.0447, 0.608], ["O", 0.0294, 0.1506, 0.6528], ["O", 0.2616, 0.5339, 0.4075], ["O", 0.5982, 0.5932, 0.4316], ["O", 0.726, 0.8598, 0.3294], ["O", 0.8489, 0.4223, 0.4347], ["La", 0.3672, 0.0814, 0.723], ["Zr", 0.3124, 0.4382, 0.6026], ["La", 0.0612, 0.5543, 0.4159], ["O", 0.9303, 0.8513, 0.4703], ["O", 0.3667, 0.4803, 0.8707], ["Zr", 0.1522, 0.0665, 0.8191], ["O", 0.5962, 0.2544, 0.7013], ["La", 0.5076, 0.15, 0.2983], ["La", 0.484, 0.4296, 0.2685], ["O", 0.7078, 0.6884, 0.8933], ["La", 0.5573, 0.0049, 0.3934], ["La", 0.6755, 0.031, 0.5218], ["O", 0.4001, 0.5888, 0.5489], ["O", 0.2782, 0.0422, 0.3305], ["La", 0.8626, 0.17, 0.8107], ["La", 0.8585, 0.0875, 0.3146], ["O", 0.1831, 0.4468, 0.7675], ["O", 0.745, 0.0523, 0.7311], ["La", 0.5862, 0.7534, 0.5995], ["O", 0.888, 0.2363, 0.5168], ["Zr", 0.874, 0.8762, 0.5367], ["O", 0.2859, 0.2816, 0.6473], ["O", 0.0143, 0.3018, 0.8646], ["O", 0.2163, 0.2611, 0.8233], ["La", 0.5119, 0.3561, 0.6464], ["La", 0.157, 0.3992, 0.3198], ["La", 0.6393, 0.668, 0.7241], ["O", 0.2555, 0.0734, 0.4666], ["O", 0.8054, 0.6715, 0.3653], ["O", 0.3526, 0.3931, 0.4477], ["O", 0.8616, 0.3257, 0.7621], ["La", 0.1371, 0.869, 0.4925], ["O", 0.1495, 0.5303, 0.495], ["O", 0.6644, 0.443, 0.5834], ["O", 0.2317, 0.7366, 0.6442], ["Zr", 0.1867, 0.4133, 0.8431], ["O", 0.6531, 0.0558, 0.8335], ["O", 0.3065, 0.0111, 0.5636], ["O", 0.906, 0.3157, 0.6311], ["O", 0.4007, 0.94, 0.887], ["Zr", 0.4301, 0.5423, 0.3929], ["Zr", 0.3478, 0.8896, 0.6002], ["O", 0.2342, 0.7633, 0.5382], ["H", 0.9737, 0.657, 0.2454], ["H", 0.664, 0.0304, 0.2345], ["H", 0.2284, 0.3612, 0.2163], ["H", 0.644, 0.6735, 0.2145], ["H", 0.9691, 0.6117, 0.8613], ["H", 0.7338, 0.7107, 0.929], ["H", 0.3839, 0.9362, 0.9238], ["H", 0.1766, 0.5812, 0.9062]]}, "structure_after_r2scan": {"lattice_angstrom": [[12.271, 0.0, 0.0], [-6.135, 10.627, 0.0], [0.0, 0.0, 25.721]], "sites_fractional": [["Mo", 0.2048, 0.6473, 0.0653], ["Te", 0.8722, 0.3179, 0.9955], ["Te", 0.8711, 0.3173, 0.1359], ["Mo", 0.3727, 0.9846, 0.0654], ["Te", 0.0388, 0.6503, 0.9961], ["Te", 0.0406, 0.6494, 0.136], ["Mo", 0.2054, 0.1498, 0.0648], ["Te", 0.8782, 0.8206, 0.9974], ["Te", 0.873, 0.8167, 0.1359], ["Mo", 0.3667, 0.4794, 0.0628], ["Te", 0.0383, 0.1508, 0.9948], ["Te", 0.0394, 0.1505, 0.1359], ["Mo", 0.5405, 0.8208, 0.0647], ["Te", 0.2008, 0.4799, 0.9941], ["Te", 0.2049, 0.4822, 0.1348], ["Mo", 0.5404, 0.3187, 0.0644], ["Te", 0.2052, 0.9831, 0.9954], ["Te", 0.2078, 0.9855, 0.136], ["Mo", 0.7076, 0.6495, 0.0649], ["Te", 0.3715, 0.3146, 0.9935], ["Te", 0.3736, 0.3183, 0.1336], ["Mo", 0.8734, 0.985, 0.0659], ["Te", 0.5382, 0.6505, 0.9963], ["Te", 0.5337, 0.6477, 0.1307], ["Mo", 0.7061, 0.1501, 0.0652], ["Te", 0.3707, 0.8139, 0.9964], ["Te", 0.3725, 0.8169, 0.1351], ["Mo", 0.8711, 0.4844, 0.0661], ["Te", 0.5406, 0.1514, 0.9954], ["Te", 0.54, 0.1522, 0.1352], ["Mo", 0.0425, 0.8177, 0.0667], ["Te", 0.7074, 0.484, 0.9946], ["Te", 0.7042, 0.4836, 0.1363], ["Mo", 0.0378, 0.3162, 0.0656], ["Te", 0.7083, 0.9853, 0.9944], ["Te", 0.7064, 0.9839, 0.1352], ["O", 0.1873, 0.5904, 0.8723], ["O", 0.6038, 0.288, 0.8298], ["O", 0.4452, 0.9998, 0.664], ["O", 0.9636, 0.2986, 0.2764], ["O", 0.0007, 0.8534, 0.5786], ["La", 0.1101, 0.5643, 0.5803], ["O", 0.1609, 0.9269, 0.7852], ["O", 0.1361, 0.348, 0.568], ["O", 0.3744, 0.2741, 0.7467], ["O", 0.4006, 0.2178, 0.2485], ["La", 0.012, 0.4476, 0.7047], ["La", 0.6683, 0.1382, 0.6561], ["La", 0.197, 0.8283, 0.3305], ["La", 0.8272, 0.6322, 0.617], ["La", 0.7294, 0.418, 0.7558], ["Zr", 0.5846, 0.9164, 0.7718], ["O", 0.3481, 0.1239, 0.8415], ["La", 0.5478, 0.5008, 0.5161], ["O", 0.396, 0.5588, 0.315], ["Zr", 0.5146, 0.1038, 0.8437], ["O", 0.9328, 0.5617, 0.5604], ["O", 0.4237, 0.7538, 0.8018], ["La", 0.2372, 0.7912, 0.829], ["O", 0.1808, 0.0012, 0.6758], ["O", 0.6884, 0.8418, 0.7997], ["O", 0.9424, 0.9991, 0.267], ["Zr", 0.9509, 0.205, 0.589], ["La", 0.4613, 0.1478, 0.4974], ["La", 0.7709, 0.3683, 0.5291], ["O", 0.6751, 0.5173, 0.6932], ["La", 0.1604, 0.0895, 0.2687], ["La", 0.874, 0.9804, 0.6969], ["Zr", 0.8247, 0.2417, 0.4199], ["O", 0.4119, 0.8917, 0.3234], ["O", 0.6467, 0.375, 0.2998], ["O", 0.176, 0.6999, 0.752], ["O", 0.4569, 0.9433, 0.4734], ["O", 0.4865, 0.1626, 0.3901], ["O", 0.3859, 0.3433, 0.5638], ["La", 0.5295, 0.6808, 0.8587], ["La", 0.886, 0.8147, 0.8304], ["O", 0.4745, 0.5579, 0.6507], ["La", 0.8665, 0.4155, 0.288], ["La", 0.186, 0.2734, 0.7243], ["O", 0.2084, 0.4875, 0.6575], ["O", 0.9277, 0.5694, 0.6941], ["O", 0.4839, 0.8659, 0.5735], ["O", 0.0698, 0.8546, 0.2742], ["O", 0.1511, 0.2072, 0.3421], ["La", 0.1513, 0.3512, 0.4744], ["La", 0.3056, 0.1956, 0.3939], ["O", 0.9966, 0.6966, 0.8431], ["O", 0.8832, 0.5991, 0.2412], ["La", 0.0672, 0.7908, 0.7113], ["O", 0.5432, 0.8105, 0.704], ["O", 0.0411, 0.9821, 0.8771], ["O", 0.6264, 0.6607, 0.2506], ["La", 0.1701, 0.0939, 0.5983], ["O", 0.8759, 0.7838, 0.7431], ["O", 0.0121, 0.3257, 0.4043], ["La", 0.325, 0.6681, 0.7111], ["O", 0.7524, 0.2295, 0.3494], ["O", 0.6133, 0.1714, 0.5717], ["O", 0.7037, 0.8664, 0.5088], ["O", 0.0599, 0.5516, 0.327], ["La", 0.3611, 0.7238, 0.4859], ["La", 0.851, 0.7737, 0.2852], ["O", 0.6649, 0.1769, 0.4639], ["O", 0.6451, 0.0315, 0.2689], ["La", 0.7356, 0.8063, 0.4161], ["O", 0.4495, 0.9879, 0.7824], ["La", 0.6717, 0.453, 0.3909], ["O", 0.5774, 0.5586, 0.8026], ["O", 0.4636, 0.403, 0.3576], ["O", 0.9888, 0.0707, 0.5515], ["O", 0.1664, 0.7751, 0.421], ["La", 0.5201, 0.7776, 0.3032], ["La", 0.4397, 0.3518, 0.8315], ["O", 0.5999, 0.366, 0.4774], ["O", 0.2452, 0.3357, 0.2466], ["O", 0.7651, 0.0488, 0.4105], ["O", 0.5065, 0.7458, 0.398], ["O", 0.7616, 0.7969, 0.6508], ["O", 0.018, 0.0762, 0.7728], ["O", 0.7247, 0.6919, 0.5561], ["O", 0.7753, 0.0483, 0.6088], ["O", 0.0262, 0.1588, 0.6565], ["O", 0.2562, 0.5306, 0.4081], ["O", 0.5938, 0.5911, 0.432], ["O", 0.7229, 0.8613, 0.329], ["O", 0.8457, 0.4235, 0.4331], ["La", 0.3653, 0.0823, 0.7254], ["Zr", 0.3122, 0.4414, 0.6041], ["La", 0.0601, 0.5569, 0.4177], ["O", 0.9285, 0.8567, 0.4704], ["O", 0.3659, 0.4859, 0.8747], ["Zr", 0.1579, 0.0751, 0.824], ["O", 0.5937, 0.2557, 0.7035], ["La", 0.5049, 0.1508, 0.2983], ["La", 0.4804, 0.428, 0.2697], ["O", 0.7237, 0.7093, 0.8937], ["La", 0.5477, 0.0033, 0.3955], ["La", 0.6732, 0.0339, 0.5226], ["O", 0.3992, 0.5893, 0.5495], ["O", 0.2739, 0.0436, 0.3284], ["La", 0.865, 0.1753, 0.8125], ["La", 0.8496, 0.0887, 0.3118], ["O", 0.1807, 0.4479, 0.7686], ["O", 0.7427, 0.0556, 0.7331], ["La", 0.5873, 0.7574, 0.6002], ["O", 0.8869, 0.2379, 0.5176], ["Zr", 0.8725, 0.8791, 0.5373], ["O", 0.2871, 0.2883, 0.6502], ["O", 0.0176, 0.3081, 0.8683], ["O", 0.216, 0.267, 0.8258], ["La", 0.5124, 0.3583, 0.6473], ["La", 0.1527, 0.3979, 0.3214], ["La", 0.6401, 0.6711, 0.7244], ["O", 0.2507, 0.0754, 0.469], ["O", 0.7988, 0.6696, 0.363], ["O", 0.3461, 0.3894, 0.448], ["O", 0.8608, 0.3291, 0.7632], ["La", 0.1335, 0.8698, 0.4944], ["O", 0.1484, 0.5338, 0.4966], ["O", 0.6636, 0.4465, 0.5841], ["O", 0.2273, 0.7401, 0.6463], ["Zr", 0.1884, 0.4205, 0.8449], ["O", 0.6549, 0.0588, 0.8372], ["O", 0.3036, 0.0142, 0.5666], ["O", 0.9041, 0.321, 0.6304], ["O", 0.4019, 0.9549, 0.8945], ["Zr", 0.4248, 0.5381, 0.394], ["Zr", 0.3453, 0.8915, 0.6016], ["O", 0.2328, 0.766, 0.54], ["H", 0.9701, 0.6669, 0.2407], ["H", 0.6499, 0.0259, 0.2316], ["H", 0.2162, 0.3598, 0.2163], ["H", 0.6361, 0.676, 0.2137], ["H", 0.9674, 0.6202, 0.8625], ["H", 0.7403, 0.6658, 0.9215], ["H", 0.3503, 0.9688, 0.9191], ["H", 0.1175, 0.5627, 0.8961]]}, "definitions": "The barrier for holes is the channel's valence edge less the insulator's, and that for electrons is the insulator's conduction edge less the channel's. By our own rule, the glass's valence edge passes over one filled level for every 20 anions, which in oxides usually puts it 0.2 to 0.7 eV under the highest, and with nitrogen can put it further. Its conduction edge passes over up to as many empty levels that are spread over fewer than ten atoms.", "run_times": ["r²SCAN and HSE06 on the channel in our DFT code, 2 runs (3 to 12 atoms): 17 to 235 s each on 16 vCPUs (AMD EPYC, Intel Xeon).", "melt, quench and vibrations of the glass with PET-MAD, 6 runs (91 atoms): 1,679 to 1,784 s each on 4 vCPUs (AMD EPYC).", "r²SCAN relaxation of the glass in our DFT code, 6 runs (91 atoms): 136 to 759 s each on 16 vCPUs (AMD EPYC, Intel Xeon).", "levels of the glass in our DFT code, once with HSE06 and twice with dielectric-dependent PBE0, 6 runs (91 atoms): 269 to 463 s each on 16 vCPUs (AMD EPYC, Intel Xeon).", "melt and quench of the film with PET-MAD, 16 runs (142 atoms): 1,518 to 3,290 s each on 4 vCPUs (AMD EPYC).", "relaxation of the sheet on the film with PET-MAD and D3, 16 runs (178 atoms): 499 to 739 s each on 4 vCPUs (AMD EPYC).", "r²SCAN+rVV10 relaxation of the stack in our DFT code, 16 runs (178 atoms): 115 to 653 s each on 16 vCPUs (AMD EPYC, Intel Xeon)."]}